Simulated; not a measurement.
{"material": "amorphous Sn₀.₇La₀.₃O₁.₈₅ on InAs", "family": "amorphous insulators on silicon, germanium and other cubic channels", "design": {"channel": "InAs", "host": "Sn", "guest": "La", "share": 0.3, "nitrogen": 0}, "what": "one periodic stack of amorphous Sn₀.₇La₀.₃O₁.₈₅ and InAs(001), with two interfaces", "formula": "In48La16Sn38As40O112", "method": "A stack is periodic, with two abrupt interfaces on InAs(001), and has no native oxide, interlayer, hydrogen or fixed charge. Both of the channel's faces end in In. The insulator has just enough extra anions to take the electrons of the faces' cut bonds. The insulator was melted and quenched between the faces by the learned potential PET-MAD, with every mass set to 25 u, under restraints that keep the channel whole, its back bonds free of anions, the anions apart and the film unpolarised. Then r²SCAN relaxed it for up to about eight steps at one k-point, with the channel's inner planes held, and lined up the two sides by the potentials at their atoms. The insulator's edges are medians over 6 cells of the glass alone, which PET-MAD quenched and r²SCAN relaxed. They are from PBE0 with 1/ε∞ of exact exchange, in one snapshot of PET-MAD's zero-point and 300 K vibrations. The channel's edges are HSE06's at r²SCAN's lattice, with the valence edge raised as spin–orbit coupling raises r²SCAN's. The code is our DFT code, but for the channel's lattice and spin–orbit shift and the glass's ε∞, which are VASP's.", "check_against_measurements": {"summary": "This method failed its check, against internal photoemission from one group on 12 channels and photoemission from seven groups on silicon. Between channels, a change in the insulator's conduction edge over the channel's valence edge was 0.68 eV off (root mean square), where 0.5 was allowed and predicting no change gives 0.70. A change of insulator was 0.69 eV off for electrons, against 0.64, and 0.87 for holes, against 0.92. Without silica, both were about twice as far off as predicting no change. Against internal photoemission, the conduction edges of insulators other than silica lay 0.5 eV too low on silicon, on average, and 0.5 eV too high on germanium. Barriers for holes were 0.7 eV too high on average, and Al₂O₃'s and HfO₂'s on silicon 0.9 to 2.3 eV too high. Nine of the alloy channels weren't compared, SiGe among them. The channel's gap, which the barrier for electrons subtracts, is unchecked, as are the density, the permittivity and the bonds.", "properties": {}}, "caveats": ["The potential feels no long-range field, and it sets where the ions near the interface end up, and so the interface's dipole. Melting eight pairs again in r²SCAN moved their mean barriers by up to 0.7 eV, and the standard errors leave that out.", "A stack has a gap if r²SCAN gives it over 0.3 eV at its one k-point. The others are averaged in, and the mean is unsound if they are the majority.", "By our own rule, a cell is partly crystallised if its cations' strongest Bragg peak is over half a perfect crystal's. Glassy ones have 0.15 to 0.4 of it, and some lie between.", "The hybrid's gaps of these glasses can miss those of real films by about 2 eV either way. Silica's is 9.9 eV against a measured 8.9 (Afanas'ev and Stesmans, 2000)."], "this_stack": {"electron_barrier_ev": 0.68, "hole_barrier_ev": 2.93, "r2scan_gap_at_one_k_point_ev": 0.842}, "mean_of_all_stacks": {"electron_barrier_ev": 0.763, "hole_barrier_ev": 2.848, "percent_with_a_gap": 70.0}, "partly_crystallised": false, "strongest_bragg_peak_of_the_cations": 0.151, "mean_atom_of_the_channel_faces": {"bonds_to_insulator_anions": 2.625, "bonds_to_insulator_cations": 0.188, "bonds_along_the_face": 0.0, "share_with_under_four_bonds": 0.0}, "largest_force_left_ev_angstrom": 0.447, "quench_ps": 13.8, "structure_from_learned_potential": {"lattice_angstrom": [[12.219, 0.0, 0.0], [0.0, 12.219, 0.0], [0.0, 0.0, 33.916]], "sites_fractional": [["In", 0.999, 0.0046, 0.4634], ["In", 0.2168, 0.2648, 0.4496], ["In", 0.0503, 0.5145, 0.4583], ["In", 0.2622, 0.7716, 0.4485], ["In", 0.5078, 0.0217, 0.4391], ["In", 0.7319, 0.2279, 0.437], ["In", 0.4764, 0.4792, 0.4546], ["In", 0.7645, 0.7922, 0.4486], ["As", 0.1164, 0.3897, 0.3992], ["As", 0.3594, 0.1418, 0.4055], ["As", 0.1195, 0.8882, 0.4098], ["As", 0.3811, 0.6282, 0.408], ["As", 0.6164, 0.3822, 0.4042], ["As", 0.8886, 0.1186, 0.4057], ["As", 0.6318, 0.8882, 0.3989], ["As", 0.8813, 0.6313, 0.4129], ["In", 0.9983, 0.2508, 0.3588], ["In", 0.2491, 0.0025, 0.3616], ["In", 0.9991, 0.7514, 0.3635], ["In", 0.2573, 0.5075, 0.3597], ["In", 0.4966, 0.2514, 0.3599], ["In", 0.7608, 0.0078, 0.3575], ["In", 0.5039, 0.7516, 0.3605], ["In", 0.7567, 0.5108, 0.3633], ["As", 0.125, 0.125, 0.3152], ["As", 0.375, 0.375, 0.3152], ["As", 0.125, 0.625, 0.3152], ["As", 0.375, 0.875, 0.3152], ["As", 0.625, 0.125, 0.3152], ["As", 0.875, 0.375, 0.3152], ["As", 0.625, 0.625, 0.3152], ["As", 0.875, 0.875, 0.3152], ["In", 0.0, 0.0, 0.2702], ["In", 0.25, 0.25, 0.2702], ["In", 0.0, 0.5, 0.2702], ["In", 0.25, 0.75, 0.2702], ["In", 0.5, 0.0, 0.2702], ["In", 0.75, 0.25, 0.2702], ["In", 0.5, 0.5, 0.2702], ["In", 0.75, 0.75, 0.2702], ["As", 0.125, 0.375, 0.2252], ["As", 0.375, 0.125, 0.2252], ["As", 0.125, 0.875, 0.2252], ["As", 0.375, 0.625, 0.2252], ["As", 0.625, 0.375, 0.2252], ["As", 0.875, 0.125, 0.2252], ["As", 0.625, 0.875, 0.2252], ["As", 0.875, 0.625, 0.2252], ["In", 0.0, 0.25, 0.1801], ["In", 0.25, 0.0, 0.1801], ["In", 0.0, 0.75, 0.1801], ["In", 0.25, 0.5, 0.1801], ["In", 0.5, 0.25, 0.1801], ["In", 0.75, 0.0, 0.1801], ["In", 0.5, 0.75, 0.1801], ["In", 0.75, 0.5, 0.1801], ["As", 0.125, 0.125, 0.1351], ["As", 0.375, 0.375, 0.1351], ["As", 0.125, 0.625, 0.1351], ["As", 0.375, 0.875, 0.1351], ["As", 0.625, 0.125, 0.1351], ["As", 0.875, 0.375, 0.1351], ["As", 0.625, 0.625, 0.1351], ["As", 0.875, 0.875, 0.1351], ["In", 0.996, 0.0008, 0.0905], ["In", 0.2477, 0.2558, 0.0879], ["In", 0.0026, 0.5001, 0.0888], ["In", 0.2519, 0.7467, 0.0905], ["In", 0.5122, 0.9918, 0.0901], ["In", 0.7545, 0.2442, 0.089], ["In", 0.4921, 0.5061, 0.0918], ["In", 0.7546, 0.7483, 0.0902], ["As", 0.1293, 0.3874, 0.0401], ["As", 0.3834, 0.1213, 0.047], ["As", 0.1131, 0.8645, 0.0481], ["As", 0.3679, 0.6198, 0.0446], ["As", 0.6143, 0.3718, 0.0498], ["As", 0.8808, 0.123, 0.0432], ["As", 0.6488, 0.8828, 0.0443], ["As", 0.8885, 0.6367, 0.0435], ["In", 0.0104, 0.2502, 0.9971], ["In", 0.2347, 0.0056, 0.0121], ["In", 0.0008, 0.7666, 0.9876], ["In", 0.2341, 0.5135, 0.9847], ["In", 0.4848, 0.2597, 0.0013], ["In", 0.776, 0.0027, 0.9881], ["In", 0.5215, 0.7399, 0.0113], ["In", 0.7549, 0.4958, 0.0133], ["O", 0.9164, 0.5721, 0.7051], ["O", 0.32, 0.7047, 0.7443], ["O", 0.9251, 0.7142, 0.6021], ["Sn", 0.6479, 0.65, 0.5268], ["O", 0.3049, 0.56, 0.5345], ["Sn", 0.2637, 0.4038, 0.525], ["O", 0.6894, 0.1342, 0.8184], ["O", 0.6689, 0.8778, 0.5951], ["O", 0.4423, 0.0396, 0.8318], ["La", 0.8723, 0.8722, 0.8974], ["Sn", 0.184, 0.6821, 0.5331], ["O", 0.1242, 0.8621, 0.7422], ["O", 0.1847, 0.2329, 0.8834], ["La", 0.6086, 0.6144, 0.6724], ["O", 0.7157, 0.0878, 0.5607], ["Sn", 0.439, 0.4382, 0.8395], ["O", 0.2078, 0.014, 0.8682], ["O", 0.3574, 0.606, 0.9551], ["O", 0.003, 0.1626, 0.6701], ["O", 0.4944, 0.1644, 0.5788], ["O", 0.2473, 0.2219, 0.5385], ["O", 0.0016, 0.2469, 0.9327], ["O", 0.3117, 0.1914, 0.6365], ["O", 0.8192, 0.7907, 0.7552], ["O", 0.1312, 0.3781, 0.4926], ["O", 0.058, 0.0637, 0.7435], ["O", 0.8067, 0.3283, 0.6402], ["O", 0.0346, 0.7617, 0.5395], ["O", 0.7758, 0.3001, 0.4902], ["Sn", 0.9377, 0.6239, 0.5512], ["Sn", 0.2957, 0.7588, 0.9469], ["O", 0.4506, 0.5877, 0.8691], ["O", 0.5701, 0.5157, 0.505], ["O", 0.7088, 0.8134, 0.9344], ["O", 0.6145, 0.0158, 0.9637], ["Sn", 0.3688, 0.4454, 0.6859], ["La", 0.0651, 0.8627, 0.6129], ["O", 0.4874, 0.9655, 0.5399], ["O", 0.7229, 0.3666, 0.7941], ["O", 0.2688, 0.8701, 0.8049], ["Sn", 0.8402, 0.4217, 0.6879], ["O", 0.3523, 0.37, 0.4745], ["O", 0.617, 0.6687, 0.7457], ["Sn", 0.6777, 0.8963, 0.6534], ["O", 0.3546, 0.4866, 0.7911], ["O", 0.3701, 0.3598, 0.9723], ["Sn", 0.186, 0.5467, 0.6092], ["O", 0.9572, 0.271, 0.8538], ["O", 0.496, 0.838, 0.8807], ["Sn", 0.724, 0.4415, 0.6056], ["O", 0.3703, 0.9865, 0.7417], ["O", 0.1002, 0.112, 0.5967], ["O", 0.6068, 0.1389, 0.4679], ["O", 0.003, 0.3781, 0.6965], ["O", 0.6656, 0.9991, 0.8825], ["Sn", 0.5725, 0.9033, 0.926], ["O", 0.8459, 0.9158, 0.8215], ["O", 0.166, 0.4003, 0.9404], ["Sn", 0.7333, 0.2175, 0.7672], ["La", 0.2661, 0.3064, 0.7658], ["O", 0.3999, 0.2749, 0.8256], ["Sn", 0.423, 0.9173, 0.7933], ["La", 0.6035, 0.2437, 0.525], ["O", 0.4672, 0.546, 0.714], ["O", 0.6522, 0.5758, 0.5794], ["O", 0.7547, 0.751, 0.6685], ["Sn", 0.8978, 0.6724, 0.6576], ["O", 0.6236, 0.7783, 0.49], ["O", 0.5851, 0.035, 0.6429], ["O", 0.386, 0.1697, 0.9035], ["O", 0.7244, 0.4735, 0.9457], ["La", 0.0356, 0.1288, 0.8133], ["O", 0.8471, 0.348, 0.9957], ["Sn", 0.8833, 0.184, 0.8979], ["La", 0.5068, 0.4983, 0.9304], ["O", 0.2383, 0.3956, 0.5872], ["O", 0.0637, 0.8536, 0.8964], ["Sn", 0.7413, 0.3034, 0.9549], ["O", 0.0748, 0.2815, 0.7691], ["O", 0.679, 0.7905, 0.8316], ["O", 0.0927, 0.6122, 0.7552], ["Sn", 0.0923, 0.1545, 0.5367], ["O", 0.6307, 0.6265, 0.9834], ["O", 0.592, 0.9322, 0.7765], ["Sn", 0.4399, 0.6177, 0.7673], ["O", 0.4655, 0.7543, 0.8035], ["O", 0.2399, 0.1541, 0.7079], ["O", 0.418, 0.8849, 0.4595], ["La", 0.0627, 0.6275, 0.8885], ["O", 0.5579, 0.5426, 0.8034], ["Sn", 0.4601, 0.8274, 0.5119], ["Sn", 0.2073, 0.0003, 0.7284], ["O", 0.9012, 0.6888, 0.9422], ["O", 0.2931, 0.7906, 0.5107], ["O", 0.8272, 0.2875, 0.7223], ["Sn", 0.8289, 0.7434, 0.8115], ["Sn", 0.6884, 0.5148, 0.7688], ["O", 0.0802, 0.5754, 0.6524], ["La", 0.8766, 0.1604, 0.6068], ["La", 0.104, 0.0332, 0.9282], ["La", 0.8354, 0.9055, 0.5464], ["O", 0.7451, 0.9509, 0.7043], ["O", 0.9051, 0.9719, 0.6071], ["O", 0.9244, 0.9216, 0.9648], ["O", 0.2368, 0.9109, 0.9587], ["La", 0.5707, 0.1998, 0.8748], ["O", 0.0899, 0.5505, 0.5592], ["O", 0.411, 0.3074, 0.7094], ["O", 0.5699, 0.4508, 0.6326], ["O", 0.9281, 0.5093, 0.5019], ["O", 0.5007, 0.7094, 0.5495], ["O", 0.9518, 0.0499, 0.8799], ["O", 0.3376, 0.5356, 0.6387], ["La", 0.9376, 0.9221, 0.7214], ["O", 0.5796, 0.3896, 0.8676], ["O", 0.9967, 0.0218, 0.5271], ["O", 0.5808, 0.2816, 0.9498], ["O", 0.2228, 0.4395, 0.7115], ["O", 0.7528, 0.2817, 0.8941], ["O", 0.1508, 0.6445, 0.4754], ["O", 0.9664, 0.2549, 0.5526], ["O", 0.8057, 0.1458, 0.9497], ["O", 0.8669, 0.4851, 0.5739], ["Sn", 0.1911, 0.8531, 0.8579], ["O", 0.2128, 0.7058, 0.5931], ["La", 0.7784, 0.4598, 0.8621], ["O", 0.1662, 0.9743, 0.6681], ["Sn", 0.8713, 0.3727, 0.5292], ["O", 0.7346, 0.3229, 0.5648], ["Sn", 0.6639, 0.8266, 0.7365], ["O", 0.1469, 0.6766, 0.9646], ["O", 0.2253, 0.1392, 0.7996], ["Sn", 0.1618, 0.1334, 0.6526], ["O", 0.4539, 0.8168, 0.9606], ["O", 0.8565, 0.909, 0.4776], ["Sn", 0.3502, 0.2436, 0.5841], ["O", 0.6067, 0.1757, 0.7352], ["O", 0.5634, 0.8228, 0.6886], ["O", 0.1157, 0.1429, 0.4774], ["O", 0.9872, 0.8047, 0.6719], ["O", 0.8784, 0.1342, 0.7672], ["O", 0.3712, 0.411, 0.893], ["O", 0.6618, 0.6163, 0.89], ["Sn", 0.9824, 0.2234, 0.7261], ["Sn", 0.6893, 0.9694, 0.8253], ["O", 0.4265, 0.3567, 0.5511], ["O", 0.8007, 0.5819, 0.8026], ["O", 0.7885, 0.544, 0.6471], ["O", 0.1335, 0.4779, 0.8593], ["La", 0.4739, 0.1314, 0.6977], ["Sn", 0.1837, 0.7362, 0.7725], ["Sn", 0.3125, 0.1379, 0.8493], ["Sn", 0.5799, 0.0206, 0.5832], ["Sn", 0.7424, 0.6523, 0.9404], ["La", 0.4588, 0.5344, 0.5786], ["O", 0.6989, 0.4775, 0.7132], ["O", 0.2637, 0.7411, 0.8902], ["O", 0.9347, 0.4694, 0.8976], ["O", 0.1082, 0.7415, 0.8248], ["Sn", 0.0795, 0.5208, 0.7088], ["O", 0.1416, 0.1294, 0.9847], ["Sn", 0.0626, 0.3634, 0.8904], ["O", 0.8957, 0.7038, 0.8614], ["Sn", 0.2927, 0.3012, 0.9235], ["Sn", 0.5508, 0.705, 0.8536], ["O", 0.8046, 0.7027, 0.5275]]}, "structure_after_r2scan": {"lattice_angstrom": [[12.219, 0.0, 0.0], [0.0, 12.219, 0.0], [0.0, 0.0, 33.916]], "sites_fractional": [["In", 0.9935, 0.9898, 0.4657], ["In", 0.2105, 0.2487, 0.4511], ["In", 0.0515, 0.4964, 0.4583], ["In", 0.2618, 0.7601, 0.4482], ["In", 0.5031, 0.0097, 0.4385], ["In", 0.7277, 0.2184, 0.4363], ["In", 0.474, 0.4659, 0.4546], ["In", 0.7614, 0.7812, 0.4493], ["As", 0.1179, 0.3773, 0.3992], ["As", 0.356, 0.1336, 0.4065], ["As", 0.1171, 0.879, 0.4112], ["As", 0.3828, 0.62, 0.4084], ["As", 0.6162, 0.3761, 0.404], ["As", 0.8869, 0.1095, 0.4067], ["As", 0.6312, 0.8802, 0.3993], ["As", 0.8808, 0.6231, 0.4141], ["In", 0.9923, 0.2442, 0.3592], ["In", 0.2438, 0.9971, 0.362], ["In", 0.9949, 0.7468, 0.3639], ["In", 0.2547, 0.5037, 0.3602], ["In", 0.4923, 0.2473, 0.3603], ["In", 0.757, 0.004, 0.3578], ["In", 0.5012, 0.7477, 0.3605], ["In", 0.7554, 0.5085, 0.3633], ["As", 0.125, 0.125, 0.3152], ["As", 0.375, 0.375, 0.3152], ["As", 0.125, 0.625, 0.3152], ["As", 0.375, 0.875, 0.3152], ["As", 0.625, 0.125, 0.3152], ["As", 0.875, 0.375, 0.3152], ["As", 0.625, 0.625, 0.3152], ["As", 0.875, 0.875, 0.3152], ["In", 0.0, 0.0, 0.2702], ["In", 0.25, 0.25, 0.2702], ["In", 0.0, 0.5, 0.2702], ["In", 0.25, 0.75, 0.2702], ["In", 0.5, 0.0, 0.2702], ["In", 0.75, 0.25, 0.2702], ["In", 0.5, 0.5, 0.2702], ["In", 0.75, 0.75, 0.2702], ["As", 0.125, 0.375, 0.2252], ["As", 0.375, 0.125, 0.2252], ["As", 0.125, 0.875, 0.2252], ["As", 0.375, 0.625, 0.2252], ["As", 0.625, 0.375, 0.2252], ["As", 0.875, 0.125, 0.2252], ["As", 0.625, 0.875, 0.2252], ["As", 0.875, 0.625, 0.2252], ["In", 0.0, 0.25, 0.1801], ["In", 0.25, 0.0, 0.1801], ["In", 0.0, 0.75, 0.1801], ["In", 0.25, 0.5, 0.1801], ["In", 0.5, 0.25, 0.1801], ["In", 0.75, 0.0, 0.1801], ["In", 0.5, 0.75, 0.1801], ["In", 0.75, 0.5, 0.1801], ["As", 0.125, 0.125, 0.1351], ["As", 0.375, 0.375, 0.1351], ["As", 0.125, 0.625, 0.1351], ["As", 0.375, 0.875, 0.1351], ["As", 0.625, 0.125, 0.1351], ["As", 0.875, 0.375, 0.1351], ["As", 0.625, 0.625, 0.1351], ["As", 0.875, 0.875, 0.1351], ["In", 0.9979, 0.998, 0.0899], ["In", 0.2495, 0.253, 0.0881], ["In", 0.0047, 0.4981, 0.0884], ["In", 0.2537, 0.745, 0.0901], ["In", 0.5132, 0.9897, 0.0901], ["In", 0.7576, 0.2406, 0.089], ["In", 0.4926, 0.5057, 0.0913], ["In", 0.7548, 0.7484, 0.0897], ["As", 0.1302, 0.3813, 0.0395], ["As", 0.383, 0.1168, 0.0466], ["As", 0.1105, 0.8568, 0.0473], ["As", 0.3668, 0.6169, 0.0431], ["As", 0.6128, 0.3656, 0.0495], ["As", 0.8784, 0.1158, 0.0421], ["As", 0.6464, 0.8798, 0.0424], ["As", 0.8877, 0.6331, 0.0429], ["In", 0.0113, 0.2412, 0.9976], ["In", 0.2358, 0.9972, 0.0126], ["In", 0.0004, 0.756, 0.9863], ["In", 0.2331, 0.5022, 0.9835], ["In", 0.4832, 0.254, 0.0007], ["In", 0.7714, 0.9923, 0.9864], ["In", 0.5235, 0.7322, 0.0096], ["In", 0.7537, 0.4898, 0.014], ["O", 0.9212, 0.5569, 0.7036], ["O", 0.3263, 0.6911, 0.743], ["O", 0.9224, 0.7035, 0.5977], ["Sn", 0.6431, 0.639, 0.5264], ["O", 0.2935, 0.5379, 0.543], ["Sn", 0.2622, 0.3814, 0.5267], ["O", 0.6891, 0.1247, 0.8186], ["O", 0.6666, 0.8572, 0.5939], ["O", 0.4464, 0.031, 0.8336], ["La", 0.8739, 0.8584, 0.8968], ["Sn", 0.18, 0.665, 0.5317], ["O", 0.1383, 0.8614, 0.7446], ["O", 0.1844, 0.2216, 0.8808], ["La", 0.6223, 0.6175, 0.6699], ["O", 0.7128, 0.0687, 0.5604], ["Sn", 0.4382, 0.4211, 0.8378], ["O", 0.2073, 0.0039, 0.867], ["O", 0.3557, 0.5921, 0.9533], ["O", 0.9984, 0.1475, 0.6732], ["O", 0.4903, 0.1433, 0.5824], ["O", 0.2435, 0.194, 0.5394], ["O", 0.0021, 0.2383, 0.9331], ["O", 0.3044, 0.152, 0.6354], ["O", 0.8396, 0.7861, 0.753], ["O", 0.1291, 0.3598, 0.4947], ["O", 0.0517, 0.053, 0.7454], ["O", 0.8057, 0.3171, 0.6396], ["O", 0.0315, 0.7439, 0.5344], ["O", 0.7725, 0.2801, 0.4909], ["Sn", 0.934, 0.608, 0.5477], ["Sn", 0.296, 0.7462, 0.9467], ["O", 0.4597, 0.5729, 0.8654], ["O", 0.5651, 0.5048, 0.5059], ["O", 0.7097, 0.7974, 0.9335], ["O", 0.6113, 0.0067, 0.9566], ["Sn", 0.3767, 0.4388, 0.6835], ["La", 0.0815, 0.8406, 0.6096], ["O", 0.4836, 0.9497, 0.5422], ["O", 0.73, 0.3652, 0.7915], ["O", 0.2829, 0.8591, 0.8057], ["Sn", 0.8433, 0.4074, 0.6876], ["O", 0.3482, 0.3598, 0.4755], ["O", 0.6342, 0.6652, 0.7417], ["Sn", 0.719, 0.8953, 0.6493], ["O", 0.3672, 0.4734, 0.7876], ["O", 0.3704, 0.3509, 0.9697], ["Sn", 0.1864, 0.5249, 0.605], ["O", 0.9545, 0.2572, 0.8544], ["O", 0.508, 0.822, 0.8742], ["Sn", 0.724, 0.4319, 0.6051], ["O", 0.383, 0.98, 0.745], ["O", 0.0845, 0.1001, 0.5991], ["O", 0.6024, 0.1284, 0.4665], ["O", 0.0054, 0.363, 0.6995], ["O", 0.6784, 0.9815, 0.8803], ["Sn", 0.575, 0.8847, 0.922], ["O", 0.8618, 0.9113, 0.8206], ["O", 0.166, 0.3902, 0.9381], ["Sn", 0.7305, 0.2134, 0.7683], ["La", 0.2622, 0.2972, 0.7627], ["O", 0.373, 0.2657, 0.8212], ["Sn", 0.439, 0.9065, 0.795], ["La", 0.6024, 0.2156, 0.5266], ["O", 0.4749, 0.5421, 0.7104], ["O", 0.6554, 0.569, 0.5795], ["O", 0.7815, 0.7438, 0.6679], ["Sn", 0.9123, 0.6507, 0.6533], ["O", 0.6176, 0.7667, 0.4902], ["O", 0.6096, 0.0281, 0.6433], ["O", 0.3866, 0.1624, 0.9016], ["O", 0.7238, 0.4642, 0.9443], ["La", 0.0242, 0.1092, 0.8157], ["O", 0.8488, 0.344, 0.9955], ["Sn", 0.883, 0.1734, 0.8999], ["La", 0.5058, 0.4894, 0.9285], ["O", 0.2249, 0.3652, 0.588], ["O", 0.0691, 0.8423, 0.8957], ["Sn", 0.7413, 0.2979, 0.9559], ["O", 0.0786, 0.2682, 0.7706], ["O", 0.6964, 0.7786, 0.8292], ["O", 0.0974, 0.6099, 0.7507], ["Sn", 0.0839, 0.1381, 0.5392], ["O", 0.6313, 0.6167, 0.9821], ["O", 0.6067, 0.9214, 0.7752], ["Sn", 0.4488, 0.607, 0.7647], ["O", 0.4784, 0.7429, 0.7998], ["O", 0.2391, 0.1325, 0.7086], ["O", 0.4126, 0.8753, 0.4609], ["La", 0.0663, 0.6151, 0.8876], ["O", 0.5708, 0.5407, 0.8009], ["Sn", 0.4566, 0.8147, 0.5125], ["Sn", 0.216, 0.0063, 0.746], ["O", 0.9027, 0.6768, 0.9404], ["O", 0.2908, 0.7735, 0.5115], ["O", 0.8238, 0.2701, 0.7202], ["Sn", 0.8478, 0.7367, 0.8085], ["Sn", 0.7012, 0.5159, 0.766], ["O", 0.0759, 0.5441, 0.6481], ["La", 0.8704, 0.1482, 0.6106], ["La", 0.1052, 0.0189, 0.9291], ["La", 0.8326, 0.8841, 0.5479], ["O", 0.7705, 0.9465, 0.7041], ["O", 0.8684, 0.9543, 0.6212], ["O", 0.9243, 0.9121, 0.9636], ["O", 0.2419, 0.899, 0.9593], ["La", 0.5787, 0.1723, 0.8804], ["O", 0.084, 0.5348, 0.5571], ["O", 0.4096, 0.2943, 0.7032], ["O", 0.5723, 0.4466, 0.6329], ["O", 0.9235, 0.4908, 0.4999], ["O", 0.4953, 0.6945, 0.5496], ["O", 0.9513, 0.0391, 0.882], ["O", 0.3361, 0.5181, 0.6349], ["La", 0.9652, 0.9086, 0.7087], ["O", 0.575, 0.3615, 0.8628], ["O", 0.9945, 0.9991, 0.5327], ["O", 0.5816, 0.2731, 0.9499], ["O", 0.2305, 0.4357, 0.7102], ["O", 0.754, 0.2727, 0.8952], ["O", 0.1588, 0.6221, 0.4745], ["O", 0.9569, 0.2384, 0.5529], ["O", 0.8015, 0.1384, 0.9507], ["O", 0.8647, 0.4712, 0.5725], ["Sn", 0.1971, 0.8418, 0.8572], ["O", 0.2018, 0.6914, 0.5926], ["La", 0.7805, 0.4435, 0.8592], ["O", 0.1388, 0.9512, 0.6649], ["Sn", 0.8653, 0.3569, 0.5288], ["O", 0.7258, 0.314, 0.5643], ["Sn", 0.6863, 0.8232, 0.733], ["O", 0.1467, 0.666, 0.9633], ["O", 0.2257, 0.1067, 0.7952], ["Sn", 0.1541, 0.1081, 0.655], ["O", 0.4588, 0.7988, 0.9561], ["O", 0.8503, 0.8983, 0.4799], ["Sn", 0.3438, 0.2185, 0.5855], ["O", 0.6053, 0.167, 0.7364], ["O", 0.593, 0.8213, 0.6842], ["O", 0.1027, 0.1283, 0.4798], ["O", 0.0189, 0.7679, 0.6669], ["O", 0.8775, 0.1399, 0.7733], ["O", 0.3672, 0.4043, 0.8906], ["O", 0.6696, 0.6005, 0.8872], ["Sn", 0.9797, 0.2105, 0.7289], ["Sn", 0.7048, 0.9594, 0.823], ["O", 0.4201, 0.3338, 0.5531], ["O", 0.815, 0.5752, 0.8005], ["O", 0.7946, 0.5314, 0.6457], ["O", 0.1315, 0.4654, 0.8572], ["La", 0.481, 0.1156, 0.6963], ["Sn", 0.1923, 0.7271, 0.7712], ["Sn", 0.3116, 0.1255, 0.8478], ["Sn", 0.5794, 0.0006, 0.5855], ["Sn", 0.7448, 0.6368, 0.939], ["La", 0.465, 0.5148, 0.5774], ["O", 0.7037, 0.4676, 0.7115], ["O", 0.2703, 0.7316, 0.8896], ["O", 0.9348, 0.4587, 0.8956], ["O", 0.1167, 0.7315, 0.8231], ["Sn", 0.0832, 0.5087, 0.7068], ["O", 0.1438, 0.1202, 0.9839], ["Sn", 0.0618, 0.3513, 0.889], ["O", 0.9083, 0.6967, 0.8592], ["Sn", 0.2923, 0.2919, 0.9212], ["Sn", 0.566, 0.6866, 0.8484], ["O", 0.8008, 0.6873, 0.5245]]}, "definitions": "The barrier for holes is the channel's valence edge less the insulator's, and that for electrons is the insulator's conduction edge less the channel's. By our own rule, the glass's valence edge passes over one filled level for every 20 anions, which in oxides usually puts it 0.2 to 0.7 eV under the highest, and with nitrogen can put it further. Its conduction edge passes over up to as many empty levels that are spread over fewer than ten atoms.", "run_times": ["r²SCAN and HSE06 on the channel's crystal in our DFT code (8 atoms): 52 s on 16 vCPUs (AMD EPYC).", "melt, quench and vibrations of the glass with PET-MAD, 6 runs (114 atoms): 973 to 2,774 s each on 4 vCPUs (AMD EPYC, Intel Xeon).", "r²SCAN relaxation of the glass in our DFT code, 6 runs (114 atoms): 178 to 932 s each on 16 vCPUs (AMD EPYC, Intel Xeon).", "levels of the glass in our DFT code, once with HSE06 and twice with dielectric-dependent PBE0, 6 runs (114 atoms): 423 to 770 s each on 16 vCPUs (AMD EPYC, Intel Xeon).", "melt and quench of the insulator on the channel with PET-MAD, 10 runs (254 atoms): 618 to 1,556 s each on 16 vCPUs (AMD EPYC, Intel Xeon).", "r²SCAN relaxation of the stack in our DFT code, 10 runs (254 atoms): 526 to 1,559 s each on 16 vCPUs (AMD EPYC, Intel Xeon)."]}